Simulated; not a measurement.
{"formula": "K2TlCu2Cl6", "space_group": "P-1", "property": "relaxed structure and formation energy", "method": {"name": "r²SCAN+rVV10", "program": "our DFT code"}, "notes": ["The values with spin–orbit coupling rest on a further run, with no atom moved and the spins started along c. All the others leave it out. In our tests on six compounds, our DFT code and VASP differed by 0.01 eV per atom on average in the coupling's effect on the formation energy.", "The hull is built from a list of measured and predicted phases of these elements, in the same method. Most of those were relaxed by a learned potential and then loosely by DFT, which in a few left the potential's cell as it was.", "In our tests the cohesive energies of 22 transition metals missed by 0.4 eV per atom on average, and a compound carries its elements' errors in proportion.", "Without spin–orbit coupling, which lowers free atoms of Tl, Pb, Bi and Po, the cohesive energy is too high.", "The states at the Fermi level are averaged over about 0.1 eV.", "A label such as K1 counts that element's sites, in the structure's order.", "The formation energy is relative to bcc K, hcp Tl, fcc Cu and Cl₂ molecules.", "Our list of phases has no other structure of this formula, so none was compared.", "r²SCAN binds monovalent Cu in halides too weakly against divalent Cu and the metal, by 0.3 to 0.5 eV for each Cu atom in our tests against measurement. So it makes the real CuCl, CuBr and CuI unstable, and halides with less Cu too stable.", "Without a U, r²SCAN+rVV10 can turn an insulating oxide or halide with moments into a metal.", "r²SCAN+rVV10 can give a metal moments that are too large, or that the real one lacks, and can choose the wrong order."], "values": {"formation_energy_eV_per_atom": -1.358, "energy_above_hull_meV_per_atom": 47, "cohesive_energy_eV_per_atom": 3.21, "band_gap_eV": 0.0, "states_at_fermi_level_per_eV_per_atom": 0.43, "unenhanced_sommerfeld_coefficient_mJ_per_K2_per_mol_of_atoms": 1.0, "density_g_per_cm3": 3.45, "volume_Å3_per_atom": 27.21, "magnetic_order": "ferromagnetic", "kind_of_order_is_decided_in_this_method": true, "net_moment_μB_per_formula_unit": 1.0, "formation_energy_with_spin_orbit_eV_per_atom": -1.343, "band_gap_with_spin_orbit_eV": 0.0, "states_at_fermi_level_with_spin_orbit_per_eV_per_atom": 0.43, "dimensions_of_bonding": 3, "is_polar": false, "nearest_neighbours_Å": {"Cu–Cl": 2.18, "Tl–Cl": 3.01, "K–Cl": 3.04}, "neighbours": {"K1": "7 Cl at 3.04 to 3.31 Å", "K2": "8 Cl at 3.17 to 3.60 Å and 1 Cu at 3.54 Å [1 more Cl at 4.02 Å]", "Tl": "7 Cl at 3.01 to 3.47 Å and 1 Cu at 3.34 Å", "Cu1": "3 Cl (1 at 2.18, 1 at 2.19 and 1 at 2.22 Å) [CuCl₃, with angles of 110, 112 and 134°]", "Cu2": "4 Cl at 2.21 to 2.38 Å, 1 Cu at 3.11 Å and 1 Tl at 3.34 Å [CuCl₄, with angles of 96 to 140°]", "Cl1": "1 Cu at 2.27 Å, 1 Tl at 3.01 Å and 2 K at 3.04 and 3.10 Å", "Cl2, Cl3 and Cl5": "1 Cu at 2.18 to 2.22 Å, 1 Tl at 3.05 to 3.24 Å and 3 K at 3.17 to 3.48 Å", "Cl4": "1 Cu at 2.21 Å, 2 Tl at 3.06 and 3.47 Å and 2 K at 3.15 and 3.60 Å", "Cl6": "2 Cu at 2.26 and 2.38 Å (84° apart), 2 K at 3.10 and 3.32 Å and 1 Tl at 3.29 Å"}, "shortest_distances_of_other_pairs_Å": {"Cu–Cu": 3.04, "K–Cu": 3.35}, "lowest_mixture_of_other_formulas": [{"formula": "K2Cu2Cl5", "space_group": "Ima2", "share_of_atoms": 0.818, "formation_energy_eV_per_atom": -1.447, "structure_is_from": "Alexandria"}, {"formula": "TlCl", "space_group": "Pm-3m", "share_of_atoms": 0.182, "formation_energy_eV_per_atom": -1.214, "structure_is_from": "the Materials Project"}], "energy_above_that_mixture_meV_per_atom": 47}, "structure": {"cell": {"a": 7.674, "b": 8.023, "c": 11.109, "alpha": 77.87, "beta": 86.89, "gamma": 63.65}, "sites": [["K", "2i", 0.0141, 0.4107, 0.3123], ["K", "2i", 0.3246, 0.7955, 0.1027], ["Tl", "2i", 0.3193, 0.932, 0.6872], ["Cu", "2i", 0.154, 0.2958, 0.0387], ["Cu", "2i", 0.3385, 0.7075, 0.4616], ["Cl", "2i", 0.0486, 0.72, 0.4125], ["Cl", "2i", 0.0587, 0.805, 0.8836], ["Cl", "2i", 0.2719, 0.182, 0.8707], ["Cl", "2i", 0.3306, 0.9828, 0.3692], ["Cl", "2i", 0.3418, 0.3894, 0.1162], ["Cl", "2i", 0.4171, 0.5057, 0.6468]], "relaxed_in": "r²SCAN+rVV10", "before_relaxation": {"source": "a calculated one from the Alexandria database", "space_group": "C2/m", "cell": {"a": 12.927, "b": 7.43, "c": 8.176, "beta": 116.87}, "sites": [["K", "4i", 0.2181, 0, 0.6834], ["Tl", "2a", 0, 0, 0], ["Cu", "4i", 0.4605, 0, 0.2688], ["Cl", "4i", 0.2727, 0, 0.1055], ["Cl", "8j", 0.0771, 0.2621, 0.3397]]}}, "notes_on_the_results": {"notes": ["DFT reaches this structure both by itself and after a learned potential has taken the relaxation's first steps. No distortion of lower symmetry was looked for, except any that an order of spins or orbitals brings, so the crystal may be unstable against one.", "The crystal's relaxation began in space group C2/m with 11 atoms in the primitive cell, and didn't keep that symmetry.", "Through its 7 Cl, Tl shares edges with 1 Tl and 1 Cu, and corners with 6 Cu. Through its 3 Cl, Cu1 shares corners with 3 Tl. Through its 4 Cl, Cu2 shares edges with 1 Tl and 1 Cu, and corners with 3 Tl. That count leaves out K.", "Its Fermi level lies about 0.2 eV below a gap of about 3.1 eV, with 2 holes between them for every 22 atoms."], "on_the_method": {"known_error": "On compounds with a large volume per atom in our tests, it missed measured formation enthalpies by 0.06 eV per atom and volumes by 1.7% on average. Its competing phases and elements may have used any of our builds. Put on one zero, their energies agreed within 0.13 meV per atom in nine of ten, but about one magnetic run in fifty ended in another state."}}, "run_times": {"relaxation_and_ground_state": ["The learned potential PET-MAD, first guess at the structure, which DFT may not use (11 atoms): 13 s on 4 vCPUs (Intel Xeon).", "Our DFT code, r²SCAN+rVV10 single point, 3 runs (11 atoms): from 17 s (100 k-points, light settings) to 20 s (30 k-points, spin-polarised) on 4 vCPUs (Intel Xeon), summing to 55 s.", "Our DFT code, r²SCAN+rVV10 single point, 36 runs (spin-polarised): from 8 s (11 atoms, 100 k-points, light settings) to 2.8 min (22 atoms, 144 k-points) on 16 vCPUs, summing to 20 min.", "Our DFT code, r²SCAN+rVV10 relaxation, 15 runs (spin-polarised): from 7 s (11 atoms, 48 k-points, 2 steps) to 15 min (44 atoms, 96 k-points, 15 steps) on 16 vCPUs, summing to 28 min.", "Our DFT code, r²SCAN+rVV10 single point with band energies, 3 runs (22 atoms, 144 k-points, spin-polarised): from 72 s (bands at 54 k-points) to 5.5 min (bands at 229 k-points) on 16 vCPUs, summing to 8.7 min.", "Our DFT code, r²SCAN+rVV10 single point with density of states (22 atoms, 40 k-points, 320-point k-mesh for the density of states, spin-polarised): 74 s on 16 vCPUs (Intel Xeon).", "Our DFT code, r²SCAN+rVV10+SOC single point with density of states (22 atoms, 40 k-points, 320-point k-mesh for the density of states): 4.9 min on 16 vCPUs (Intel Xeon).", "Together these used 17 vCPU-hours."]}}